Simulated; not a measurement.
{"formula": "Bi3InO6", "space_group": "R-3", "property": "electric field gradients and quadrupole couplings", "method": {"name": "r²SCAN", "program": "dft", "known_error": "In our tests on 74 crystals, 83 quadrupole couplings of various elements lay typically 10% from the measured ones, and within 25% four times in five, though small ones can be far off."}, "notes": ["The gradients are for atoms at rest. Vzz is the tensor's principal value of largest size. A coupling is the size of eQVzz/h, for the isotope's tabulated quadrupole moment Q (Stone, IAEA, INDC(NDS)-0833, 2021, and for Bi arXiv:2503.19488). A site's number counts its element's sites in the structure's order. The gradients are calculated with harder PAW data than usual, which can change the gradients at elements other than Bi by about a tenth.", "Spin–orbit coupling is left out, which can move the gradients at and beside Bi and In. In our tests it moved some heavy elements' by next to nothing, and Bi's in Bi₂Se₃ by over half.", "The remaining notes are on the crystal's structure and ground state.", "With spin–orbit coupling a gap in r²SCAN is usually too narrow, so it needn't be nearer the real one than the gap without."], "caution": "Some of these results are doubtful; see the notes after them.", "values": {"sites": {"Bi": {"Vzz_1e21_V_per_m2": 34.9, "asymmetry": 1.0, "isotope": "209Bi", "quadrupole_coupling_size_MHz": 357, "highest_NQR_line_MHz": 54.3}, "In1": {"Vzz_1e21_V_per_m2": -6.77, "asymmetry": 0.0, "isotope": "115In", "quadrupole_coupling_size_MHz": 126, "highest_NQR_line_MHz": 21.1}, "In2": {"Vzz_1e21_V_per_m2": 4.32, "asymmetry": 0.0, "isotope": "115In", "quadrupole_coupling_size_MHz": 80.7, "highest_NQR_line_MHz": 13.4}, "O1": {"Vzz_1e21_V_per_m2": 3.8, "asymmetry": 0.91, "isotope": "17O", "quadrupole_coupling_size_MHz": 2.35, "highest_NQR_line_MHz": 0.632}, "O2": {"Vzz_1e21_V_per_m2": 5.27, "asymmetry": 0.96, "isotope": "17O", "quadrupole_coupling_size_MHz": 3.26, "highest_NQR_line_MHz": 0.868}}}, "structure": {"cell": {"a": 10.327, "c": 10.749}, "sites": [["Bi", "18f", 0.05, 0.2571, 0.2031], ["In", "3a", 0, 0, 0], ["In", "3b", 0, 0, 0.5], ["O", "18f", 0.0202, 0.1725, 0.8715], ["O", "18f", 0.0562, 0.2017, 0.3936]], "relaxed_in": "r²SCAN", "starting_structure": "a calculated one from the Alexandria database"}, "ground_state": {"method": "r²SCAN", "program": "dft", "energy_above_hull_meV_per_atom": 59, "magnetic_order": "none"}, "notes_on_the_results": {"notes": ["By Löwdin's projections, Bi's p orbital along the axis of Vzz holds 0.51 electrons, and the two across it 0.58 each on average. These counts move charge from anions to cations, so they compare only between sites with like neighbours, and to about 0.03 electron. In our tests an imbalance of under 0.2 electron followed the gradient poorly.", "Where the asymmetry is near 1, Vzz's sign and axis say little.", "The remaining notes are on the crystal's structure and ground state.", "Without spin–orbit coupling, a wide gap in r²SCAN of an oxide of Bi is typically within about 10% of the measured edge of absorption."]}, "run_times": {"this_property": ["r²SCAN single point with electric field gradients (20 atoms, 128 k-points, 800 eV cutoff): 14 s on 16 vCPUs (AMD EPYC).", "r²SCAN single point (20 atoms, 128 k-points): 12 s on 16 vCPUs (Intel Xeon).", "Together these used 6.9 vCPU-minutes."]}}